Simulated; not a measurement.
{"formula": "BaSr3Pd2", "space_group": "C2/m", "property": "one free layer's structure and bands, and the energy to peel it off the crystal", "method": {"name": "r²SCAN+rVV10", "program": "dft", "known_error": "In our tests its exfoliation energies lay within the wide scatter of measurements for three crystals and 35% under the one measurement for a fourth, and of gapless layers only graphene has been compared, whose work function it put 0.3 eV too low."}, "notes": ["The layer's values leave out spin–orbit coupling.", "The layer was relaxed with about 14 Å of vacuum between its images, keeping its symmetry, and wasn't tested for distortions or unstable vibrations. Its cell is converged to about 0.3% by its stress, with any steps made between relaxations in fixed cells.", "The space group and the ground state are the bulk crystal's, as are the sizes of the errors in the later notes, though their warnings about the method hold for the layer too."], "caution": "Some of these results are doubtful; see the notes after them.", "values": {"exfoliation_energy_meV_per_Å2": 48.9, "exfoliation_energy_meV_per_atom": 238, "layer_band_gap_eV": 0.0, "layer_states_at_fermi_level_per_eV_per_atom": 0.72, "layer_work_function_eV": 2.83, "layer_magnetic_order": "none", "layer_thickness_between_outermost_nuclei_Å": 4.98, "layer_strain_when_freed_percent": {"least": -3.0, "greatest": 2.9}, "layer_spacing_in_the_crystal_Å": 7.74, "shortest_contact_between_layers_Å": 4.34}, "structure": {"free_layer": {"layer_group_in_its_standard_setting": "p2_1/m11", "cell": {"a": 4.637, "b": 12.587, "gamma": 90.0}, "columns": ["element", "x", "y", "height_Å"], "atoms": [["Ba", 0.75, 0.3239, -1.615], ["Ba", 0.25, 0.6761, 1.615], ["Sr", 0.25, 0.0375, -2.489], ["Sr", 0.25, 0.5862, -2.264], ["Sr", 0.75, 0.8213, -0.929], ["Sr", 0.25, 0.1787, 0.929], ["Sr", 0.75, 0.4138, 2.264], ["Sr", 0.75, 0.9625, 2.489], ["Pd", 0.75, 0.0658, -0.501], ["Pd", 0.75, 0.5699, -0.229], ["Pd", 0.25, 0.4301, 0.229], ["Pd", 0.25, 0.9342, 0.501]], "relaxed_in": "r²SCAN+rVV10"}, "bulk_crystal": {"cell": {"a": 18.367, "b": 4.506, "c": 12.97, "beta": 122.59}, "sites": [["Ba", "4i", 0.1586, 0, 0.2498], ["Sr", "4i", 0.1624, 0, 0.7554], ["Sr", "4i", 0.4031, 0, 0.0569], ["Sr", "4i", 0.404, 0, 0.5489], ["Pd", "4i", 0.2322, 0, 0.0533], ["Pd", "4i", 0.233, 0, 0.557]], "relaxed_in": "r²SCAN+rVV10", "starting_structure": "a calculated one from the Alexandria database"}}, "ground_state": {"method": "r²SCAN+rVV10", "program": "dft", "energy_above_hull_meV_per_atom": 22, "magnetic_order": "none"}, "notes_on_the_results": {"notes": ["Those differ slightly, which adds to the error of any difference between the runs, and can by itself fail a check.", "The shortest contact between the crystal's layers is Sr–Sr, which may be partly a chemical bond, unlike those in the van der Waals crystals of our tests."]}, "run_times": {"this_property": ["r²SCAN+rVV10 single point, 7 runs (12 atoms, 540 k-points): 43 to 91 s each on 16 vCPUs, summing to 6.6 min.", "r²SCAN+rVV10 single point, 4 runs (12 atoms, 60 k-points, cell with vacuum): from 34 s to 14 min (spin-polarised) on 16 vCPUs (AMD EPYC), summing to 21 min.", "r²SCAN+rVV10 relaxation in a fixed cell, 5 runs (12 atoms, 60 k-points, cell with vacuum): from 96 s (3 steps) to 28 min (spin-polarised, 8 steps) on 16 vCPUs, summing to 37 min.", "r²SCAN+rVV10 single point with band energies (12 atoms, 60 k-points, bands at 81 k-points, cell with vacuum): 60 s on 16 vCPUs (AMD EPYC).", "Together these used 18 vCPU-hours."]}}